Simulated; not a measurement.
{"formula": "C6H6Br2", "space_group": "P3_221", "property": "effective masses", "method": {"name": "r²SCAN+rVV10 without spin–orbit coupling or phonons, as the bare bands' conductivity masses, averaged over each edge's carriers at 300 K", "program": "The DFT code and BoltzTraP2 26.3.1"}, "notes": ["A carrier's mass is the harmonic mean over directions.", "The distance to the next band is the least at one k-point, among the states within 0.1 eV of the edge.", "Values are capped at 50 mₑ. A heavier mass is only rough, and the interpolation's noise can make it far too light.", "The remaining notes are on the crystal's structure and ground state.", "In a crystal of molecules, the gap in r²SCAN+rVV10 was typically 35 to 45% narrower than by G₀W₀ in our tests."], "caution": "Some of these results are doubtful; see the notes after them.", "values": {"electron_mass_mₑ": 2.4, "electron_masses_by_direction_mₑ": {"in the ab plane": "over 50", "along c": 0.82}, "electron_density_of_states_mass_mₑ": 10, "effective_density_of_conduction_states_at_300_K_per_cm3": 8.5e+20, "conduction_bottom_at": "L", "distance_to_the_next_conduction_band_eV": 0.0, "hole_mass_mₑ": 7.4, "hole_masses_by_direction_mₑ": {"in the ab plane": 24, "along c": 3.1}, "hole_density_of_states_mass_mₑ": 11, "effective_density_of_valence_states_at_300_K_per_cm3": 8.6e+20, "valence_top_at": "M", "distance_to_the_next_valence_band_eV": 0.0}, "structure": {"cell": {"a": 8.515, "c": 8.484}, "sites": [["C", "3a", 0.1195, 0, "2/3"], ["C", "3a", 0.4472, 0, "2/3"], ["C", "6c", 0.1217, 0.8414, 0.6334], ["C", "6c", 0.159, 0.4446, 0.2987], ["H", "3a", -0.0078, 0, "2/3"], ["H", "3a", 0.5745, 0, "2/3"], ["H", "6c", -0.004, 0.7172, 0.609], ["H", "6c", 0.2835, 0.5703, 0.2745], ["Br", "6c", 0.0453, 0.3904, 0.9669]], "relaxed_in": "r²SCAN+rVV10", "starting_structure": "a measured one from the Crystallography Open Database"}, "ground_state": {"method": "r²SCAN+rVV10", "program": "dft", "energy_above_hull_meV_per_atom": 150, "magnetic_order": "none"}, "notes_on_the_results": {"notes": ["Electrons, whose edge lies at L: 170 mₑ in the ab plane and 0.82 along c, with a harmonic mean of 2.44. Their density-of-states mass, with all bands and valleys, is 10.5 mₑ. At the edge's own wavevector, the next band lies 0.02 eV higher. Among the states within 0.1 eV of the edge, that vertical distance falls to zero.", "The remaining notes are on the crystal's structure and ground state.", "Its volume ends 7% smaller than in the measured structure from which it began. The calculation leaves out thermal and zero-point expansion."], "on_the_method": {"known_error": "We have no test on crystals of molecules or on bands as narrow as its holes', whose masses depend strongly on the functional, and whose real carriers often hop as small polarons."}}, "run_times": {"this_property": ["r²SCAN+rVV10 single point with band energies, 6 runs (42 atoms, 18 k-points): from 13 s (bands at 19 k-points) to 94 s (bands at 254 k-points) on 16 vCPUs (Intel Xeon), summing to 5.8 min.", "BoltzTraP2, band interpolation and Boltzmann transport (42 atoms, 9 bands, 412 irreducible k-points): 14 s on 4 vCPUs (AMD EPYC).", "Together these used 93 vCPU-minutes."]}}